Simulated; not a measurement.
{"formula": "KZnBe3F9", "space_group": "P-6c2", "property": "large polarons", "method": {"name": "r²SCAN, by Fröhlich's model and Feynman's solution of it, from the band masses, the Born charges and the vibrations at Γ", "program": "dft", "known_error": "In our tests on six simple semiconductors and halides, the electrons' coupling lay within 20% of the value that follows from measurements in five (listed by Devreese, arXiv:cond-mat/0004497) and was half of it in CuCl (whose measured phonon we took from memory), and holes, edges of d or f bands and compounds of Pb, Bi or Po weren't tested."}, "notes": ["Masses are in electron masses, at the polar phonons' energy from each band edge, and α is the Fröhlich coupling. The model leaves out short-range forces, which can trap a carrier whatever its α.", "Here k is in the reciprocal vectors of the cell that is given.", "The remaining notes are on the crystal's structure and ground state.", "The gap of a halide in r²SCAN is typically 25 to 35% too narrow, by our tests."], "structure": {"cell": {"a": 6.566, "c": 9.635}, "sites": [["K", "2a", 0, 0, 0], ["Zn", "2c", "1/3", "2/3", 0], ["Be", "6k", 0.4475, 0.0555, 0.25], ["F", "6k", 0.4237, 0.2833, 0.25], ["F", "12l", 0.0822, 0.4094, 0.1182]], "relaxed_in": "r²SCAN", "starting_structure": "a measured one from the Crystallography Open Database"}, "values": {"electron_frohlich_coupling": 4.39, "electron_polaron_binding_meV": 251, "electron_polaron_mass_m_e": 1.9, "hole_frohlich_coupling": null, "hole_polaron_binding_meV": null, "hole_polaron_mass_m_e": null, "mean_longitudinal_polar_phonon_meV": 53}, "ground_state": {"method": "r²SCAN", "program": "dft", "energy_above_hull_meV_per_atom": 0, "magnetic_order": "none"}, "notes_on_the_results": {"notes": ["ε∞ is 1.86 and ε₀ is 4.55, and 1/ε∞ − 1/ε₀, as a mean over directions, is 0.318. The longitudinal polar modes that screen most lie between 18 and 119 meV. One mean stands for them only roughly.", "Electrons, at Γ: the conductivity mass is 0.65, and α uses ⟨√m⟩² = 0.65. Summed over the polar modes, α is 4.39, and with a mean phonon of 53 meV the length √(ħ/2mω) is 10.5 Å. The polaron is bound by 251 meV, and its mass is 1.9.", "Holes, at K: the conductivity mass is 12, and α uses ⟨√m⟩² = 21, over 2 bands. Summed over the polar modes, α is 24.09, and with a mean phonon of 55 meV the length √(ħ/2mω) is 1.8 Å. The polaron is bound by 3540 meV, and its mass is 450000. With the band's anisotropy, the coupling is taken to add to the polaron's mass as α = 37.07 would in a round band. The bands' mixing, which is left out, would make the polaron heavier. By direction and band, the masses run from about 4.3 to 75 or more, so one mass stands for them only roughly. The polaron's binding and mass are unsure, since so strongly coupled a carrier may well trap itself and hop, which a large polaron's model doesn't describe. None of these numbers for the holes counts as a value, since in r²SCAN another valley at a point near k = (0.48, 0.02, 0), or a flat stretch of the band, lies within 0.05 eV of their edge, and the model leaves that out."]}, "run_times": {"this_property": ["r²SCAN DFPT Γ-point phonons, permittivity and Born charges with their ground state (28 atoms, 48 k-points, further k-points of its own for the field's response): 73 s on 16 vCPUs (AMD EPYC).", "r²SCAN single point with band energies, 3 runs (28 atoms, 48 k-points): from 13 s (bands at 28 k-points) to 20 s (bands at 56 k-points) on 16 vCPUs (AMD EPYC), summing to 48 s.", "r²SCAN single point with band energies (28 atoms, 48 k-points, bands at 8 k-points): 23 s on 4 vCPUs (AMD EPYC).", "Together these used 34 vCPU-minutes."]}}